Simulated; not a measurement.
{"material": "amorphous LaPO₄ on 4H-SiC", "family": "amorphous insulators on GaN and silicon carbide", "design": {"channel": "4H-SiC", "host": "La", "guest": "P", "share": 0.5, "nitrogen": 0}, "what": "one periodic stack of amorphous LaPO₄ and 4H-SiC(0001), with two interfaces", "formula": "La16C120H24O76P16Si120", "method": "Quenched from the melt with the learned potential PET-MAD, and partly relaxed in r²SCAN with the channel's inner planes held. The barriers use this stack's line-up, HSE06 edges for the channel, and dielectric-dependent PBE0 edges for the vibrating glass. The channel is two mirrored halves, whose backs are capped with hydrogen and face each other across a gap.", "check_against_measurements": {"summary": "Barriers for holes were compared with 18 photoemission values from three groups, mostly of simple oxides on GaN. A change of insulator within one group's values was 0.63 eV off, against 1.03 eV for predicting no change, but among the metal oxides alone it was hardly better than predicting no change. Barriers for electrons failed the same check (1.6 eV off, no better than no change), and oxynitrides, the interface's own dipole and the other properties are unchecked.", "properties": {"barrier for holes": {"bar": "missed, with an error in a change of 0.63 eV, where 0.5 was allowed and predicting no change gives 1.03", "least_change_taken_as_resolved": "0.65 eV"}}, "failed": {"barrier for electrons": "an error in a change of 1.63 eV, against a bar of 0.50 and 1.60 for predicting no change"}}, "known_limit": "Against 12 measured cases on GaN and SiC, ten of this method's conduction edges were within about 0.8 eV, as often high as low. MgO's was about 3 eV too low, and that of an oxide of Al and Ti 1.5 eV too high. So a change in the barrier for electrons between insulators was no better than predicting none.", "caveats": ["By our own rule, a cell is partly crystallised if its cations' strongest Bragg peak is over half a perfect crystal's. Glassy ones have 0.15 to 0.4 of it, and some lie between.", "The hybrid's gaps of these glasses can miss those of real films by about 2 eV either way. Silica's is 9.9 eV against a measured 8.9 (Afanas'ev and Stesmans, 2000), and MgO's barriers on GaN are 2.3 eV for holes and 0.1 for electrons, against a measured 1.2 and 2.8 (Supardan and colleagues, 2019)."], "quench_ps": 14.1, "partly_crystallised": false, "strongest_bragg_peak_of_the_cations": 0.391, "barriers_ev": {"electrons": 2.344, "holes": 2.014}, "r2scan_gap_at_one_k_point_ev": 1.822, "largest_force_left_ev_angstrom": 0.277, "structure_from_learned_potential": {"lattice_angstrom": [[9.228, 5.328, 0.0], [-9.228, 5.328, 0.0], [0.0, 0.0, 45.196]], "sites_fractional": [["Si", 0.0034, 0.5004, 0.6087], ["Si", 0.1707, 0.8405, 0.6097], ["Si", 0.9988, 0.9988, 0.6055], ["Si", 0.1667, 0.3313, 0.6075], ["Si", 0.3321, 0.6683, 0.6091], ["Si", 0.3355, 0.1722, 0.6048], ["Si", 0.5032, 0.5091, 0.6042], ["Si", 0.6666, 0.8358, 0.6025], ["Si", 0.5008, 0.9984, 0.6058], ["Si", 0.6601, 0.3287, 0.6073], ["Si", 0.8327, 0.6695, 0.6047], ["Si", 0.8335, 0.167, 0.608], ["C", 0.1675, 0.6706, 0.594], ["C", 0.3358, 0.0045, 0.5925], ["C", 0.1671, 0.1665, 0.5919], ["C", 0.3324, 0.5015, 0.5931], ["C", 0.4976, 0.8311, 0.5916], ["C", 0.502, 0.3392, 0.592], ["C", 0.6688, 0.67, 0.5895], ["C", 0.8335, 0.0034, 0.5918], ["C", 0.6684, 0.1683, 0.5929], ["C", 0.8311, 0.4981, 0.5947], ["C", 0.0014, 0.8328, 0.5924], ["C", 0.9997, 0.3321, 0.5932], ["Si", 0.167, 0.6677, 0.552], ["Si", 0.3331, 0.0001, 0.551], ["Si", 0.1667, 0.1667, 0.5506], ["Si", 0.3325, 0.5005, 0.5511], ["Si", 0.4984, 0.8322, 0.5504], ["Si", 0.5006, 0.3343, 0.5503], ["Si", 0.667, 0.6671, 0.5491], ["Si", 0.8336, 0.0015, 0.5503], ["Si", 0.6676, 0.1673, 0.551], ["Si", 0.8331, 0.4992, 0.5515], ["Si", 0.0009, 0.833, 0.5509], ["Si", 0.9998, 0.3329, 0.5514], ["C", 0.1667, 0.5, 0.5368], ["C", 0.3333, 0.8333, 0.5368], ["C", 0.1667, 1.0, 0.5368], ["C", 0.3333, 0.3333, 0.5368], ["C", 0.5, 0.6667, 0.5368], ["C", 0.5, 0.1667, 0.5368], ["C", 0.6667, 0.5, 0.5368], ["C", 0.8333, 0.8333, 0.5368], ["C", 0.6667, 1.0, 0.5368], ["C", 0.8333, 0.3333, 0.5368], ["C", 0.0, 0.6667, 0.5368], ["C", 0.0, 0.1667, 0.5368], ["Si", 0.1667, 0.5, 0.4949], ["Si", 0.3333, 0.8333, 0.4949], ["Si", 0.1667, 1.0, 0.4949], ["Si", 0.3333, 0.3333, 0.4949], ["Si", 0.5, 0.6667, 0.4949], ["Si", 0.5, 0.1667, 0.4949], ["Si", 0.6667, 0.5, 0.4949], ["Si", 0.8333, 0.8333, 0.4949], ["Si", 0.6667, 1.0, 0.4949], ["Si", 0.8333, 0.3333, 0.4949], ["Si", 0.0, 0.6667, 0.4949], ["Si", 0.0, 0.1667, 0.4949], ["C", 0.1667, 0.6667, 0.481], ["C", 0.3333, 0.0, 0.481], ["C", 0.1667, 0.1667, 0.481], ["C", 0.3333, 0.5, 0.481], ["C", 0.5, 0.8333, 0.481], ["C", 0.5, 0.3333, 0.481], ["C", 0.6667, 0.6667, 0.481], ["C", 0.8333, 0.0, 0.481], ["C", 0.6667, 0.1667, 0.481], ["C", 0.8333, 0.5, 0.481], ["C", 0.0, 0.8333, 0.481], ["C", 0.0, 0.3333, 0.481], ["Si", 0.1667, 0.6667, 0.4392], ["Si", 0.3333, 0.0, 0.4392], ["Si", 0.1667, 0.1667, 0.4392], ["Si", 0.3333, 0.5, 0.4392], ["Si", 0.5, 0.8333, 0.4392], ["Si", 0.5, 0.3333, 0.4392], ["Si", 0.6667, 0.6667, 0.4392], ["Si", 0.8333, 0.0, 0.4392], ["Si", 0.6667, 0.1667, 0.4392], ["Si", 0.8333, 0.5, 0.4392], ["Si", 0.0, 0.8333, 0.4392], ["Si", 0.0, 0.3333, 0.4392], ["C", 1.0, 0.5, 0.4254], ["C", 0.1667, 0.8333, 0.4254], ["C", 0.0, 0.0, 0.4254], ["C", 0.1667, 0.3333, 0.4254], ["C", 0.3333, 0.6667, 0.4254], ["C", 0.3333, 0.1667, 0.4254], ["C", 0.5, 0.5, 0.4254], ["C", 0.6667, 0.8333, 0.4254], ["C", 0.5, 1.0, 0.4254], ["C", 0.6667, 0.3333, 0.4254], ["C", 0.8333, 0.6667, 0.4254], ["C", 0.8333, 0.1667, 0.4254], ["Si", 1.0, 0.5, 0.3835], ["Si", 0.1667, 0.8333, 0.3835], ["Si", 0.0, 0.0, 0.3835], ["Si", 0.1667, 0.3333, 0.3835], ["Si", 0.3333, 0.6667, 0.3835], ["Si", 0.3333, 0.1667, 0.3835], ["Si", 0.5, 0.5, 0.3835], ["Si", 0.6667, 0.8333, 0.3835], ["Si", 0.5, 1.0, 0.3835], ["Si", 0.6667, 0.3333, 0.3835], ["Si", 0.8333, 0.6667, 0.3835], ["Si", 0.8333, 0.1667, 0.3835], ["C", 0.1667, 0.6667, 0.3695], ["C", 0.3333, 0.0, 0.3695], ["C", 0.1667, 0.1667, 0.3695], ["C", 0.3333, 0.5, 0.3695], ["C", 0.5, 0.8333, 0.3695], ["C", 0.5, 0.3333, 0.3695], ["C", 0.6667, 0.6667, 0.3695], ["C", 0.8333, 0.0, 0.3695], ["C", 0.6667, 0.1667, 0.3695], ["C", 0.8333, 0.5, 0.3695], ["C", 0.0, 0.8333, 0.3695], ["C", 0.0, 0.3333, 0.3695], ["H", 0.1667, 0.6667, 0.3459], ["H", 0.3333, 0.0, 0.3459], ["H", 0.1667, 0.1667, 0.3459], ["H", 0.3333, 0.5, 0.3459], ["H", 0.5, 0.8333, 0.3459], ["H", 0.5, 0.3333, 0.3459], ["H", 0.6667, 0.6667, 0.3459], ["H", 0.8333, 0.0, 0.3459], ["H", 0.6667, 0.1667, 0.3459], ["H", 0.8333, 0.5, 0.3459], ["H", 0.0, 0.8333, 0.3459], ["H", 0.0, 0.3333, 0.3459], ["Si", 0.9968, 0.5009, 0.9977], ["Si", 0.1604, 0.8305, 0.9994], ["Si", 0.0025, 0.0021, 0.0009], ["Si", 0.168, 0.3341, 0.0018], ["Si", 0.3312, 0.6638, 0.0022], ["Si", 0.3341, 0.1657, 0.0006], ["Si", 0.4992, 0.5012, 0.002], ["Si", 0.6697, 0.8402, 0.9992], ["Si", 0.494, 0.0048, 0.0003], ["Si", 0.6715, 0.3388, 0.0008], ["Si", 0.8345, 0.6698, 0.9983], ["Si", 0.829, 0.1625, 0.9996], ["C", 0.1654, 0.6652, 0.0134], ["C", 0.3286, 0.9986, 0.0144], ["C", 0.1706, 0.1699, 0.0142], ["C", 0.333, 0.5004, 0.0159], ["C", 0.4989, 0.8364, 0.012], ["C", 0.5, 0.3344, 0.0138], ["C", 0.6656, 0.6703, 0.0126], ["C", 0.8331, 0.0011, 0.0143], ["C", 0.6649, 0.1661, 0.0138], ["C", 0.8359, 0.5046, 0.0142], ["C", 0.9988, 0.8339, 0.0145], ["C", 0.9972, 0.3316, 0.012], ["Si", 0.1656, 0.6661, 0.0555], ["Si", 0.3321, 0.9996, 0.056], ["Si", 0.1677, 0.1671, 0.056], ["Si", 0.3331, 0.4999, 0.0569], ["Si", 0.5001, 0.8343, 0.0555], ["Si", 0.4999, 0.3335, 0.0559], ["Si", 0.6672, 0.6679, 0.0553], ["Si", 0.833, 0.9999, 0.0559], ["Si", 0.6665, 0.1664, 0.0557], ["Si", 0.8345, 0.5015, 0.0555], ["Si", 0.9997, 0.8329, 0.0556], ["Si", 0.9989, 0.3329, 0.0552], ["C", 0.1667, 0.5, 0.0695], ["C", 0.3333, 0.8333, 0.0695], ["C", 0.1667, 1.0, 0.0695], ["C", 0.3333, 0.3333, 0.0695], ["C", 0.5, 0.6667, 0.0695], ["C", 0.5, 0.1667, 0.0695], ["C", 0.6667, 0.5, 0.0695], ["C", 0.8333, 0.8333, 0.0695], ["C", 0.6667, 1.0, 0.0695], ["C", 0.8333, 0.3333, 0.0695], ["C", 0.0, 0.6667, 0.0695], ["C", 0.0, 0.1667, 0.0695], ["Si", 0.1667, 0.5, 0.1114], ["Si", 0.3333, 0.8333, 0.1114], ["Si", 0.1667, 1.0, 0.1114], ["Si", 0.3333, 0.3333, 0.1114], ["Si", 0.5, 0.6667, 0.1114], ["Si", 0.5, 0.1667, 0.1114], ["Si", 0.6667, 0.5, 0.1114], ["Si", 0.8333, 0.8333, 0.1114], ["Si", 0.6667, 1.0, 0.1114], ["Si", 0.8333, 0.3333, 0.1114], ["Si", 0.0, 0.6667, 0.1114], ["Si", 0.0, 0.1667, 0.1114], ["C", 0.1667, 0.6667, 0.1254], ["C", 0.3333, 0.0, 0.1254], ["C", 0.1667, 0.1667, 0.1254], ["C", 0.3333, 0.5, 0.1254], ["C", 0.5, 0.8333, 0.1254], ["C", 0.5, 0.3333, 0.1254], ["C", 0.6667, 0.6667, 0.1254], ["C", 0.8333, 0.0, 0.1254], ["C", 0.6667, 0.1667, 0.1254], ["C", 0.8333, 0.5, 0.1254], ["C", 0.0, 0.8333, 0.1254], ["C", 0.0, 0.3333, 0.1254], ["Si", 0.1667, 0.6667, 0.1671], ["Si", 0.3333, 0.0, 0.1671], ["Si", 0.1667, 0.1667, 0.1671], ["Si", 0.3333, 0.5, 0.1671], ["Si", 0.5, 0.8333, 0.1671], ["Si", 0.5, 0.3333, 0.1671], ["Si", 0.6667, 0.6667, 0.1671], ["Si", 0.8333, 0.0, 0.1671], ["Si", 0.6667, 0.1667, 0.1671], ["Si", 0.8333, 0.5, 0.1671], ["Si", 0.0, 0.8333, 0.1671], ["Si", 0.0, 0.3333, 0.1671], ["C", 1.0, 0.5, 0.1809], ["C", 0.1667, 0.8333, 0.1809], ["C", 0.0, 0.0, 0.1809], ["C", 0.1667, 0.3333, 0.1809], ["C", 0.3333, 0.6667, 0.1809], ["C", 0.3333, 0.1667, 0.1809], ["C", 0.5, 0.5, 0.1809], ["C", 0.6667, 0.8333, 0.1809], ["C", 0.5, 1.0, 0.1809], ["C", 0.6667, 0.3333, 0.1809], ["C", 0.8333, 0.6667, 0.1809], ["C", 0.8333, 0.1667, 0.1809], ["Si", 1.0, 0.5, 0.2228], ["Si", 0.1667, 0.8333, 0.2228], ["Si", 0.0, 0.0, 0.2228], ["Si", 0.1667, 0.3333, 0.2228], ["Si", 0.3333, 0.6667, 0.2228], ["Si", 0.3333, 0.1667, 0.2228], ["Si", 0.5, 0.5, 0.2228], ["Si", 0.6667, 0.8333, 0.2228], ["Si", 0.5, 1.0, 0.2228], ["Si", 0.6667, 0.3333, 0.2228], ["Si", 0.8333, 0.6667, 0.2228], ["Si", 0.8333, 0.1667, 0.2228], ["C", 0.1667, 0.6667, 0.2368], ["C", 0.3333, 0.0, 0.2368], ["C", 0.1667, 0.1667, 0.2368], ["C", 0.3333, 0.5, 0.2368], ["C", 0.5, 0.8333, 0.2368], ["C", 0.5, 0.3333, 0.2368], ["C", 0.6667, 0.6667, 0.2368], ["C", 0.8333, 0.0, 0.2368], ["C", 0.6667, 0.1667, 0.2368], ["C", 0.8333, 0.5, 0.2368], ["C", 0.0, 0.8333, 0.2368], ["C", 0.0, 0.3333, 0.2368], ["H", 0.1667, 0.6667, 0.2605], ["H", 0.3333, 0.0, 0.2605], ["H", 0.1667, 0.1667, 0.2605], ["H", 0.3333, 0.5, 0.2605], ["H", 0.5, 0.8333, 0.2605], ["H", 0.5, 0.3333, 0.2605], ["H", 0.6667, 0.6667, 0.2605], ["H", 0.8333, 0.0, 0.2605], ["H", 0.6667, 0.1667, 0.2605], ["H", 0.8333, 0.5, 0.2605], ["H", 0.0, 0.8333, 0.2605], ["H", 0.0, 0.3333, 0.2605], ["O", 0.0947, 0.0867, 0.7348], ["O", 0.1543, 0.8218, 0.9639], ["P", 0.4232, 0.0989, 0.9423], ["P", 0.2505, 0.0326, 0.8898], ["La", 0.8054, 0.9782, 0.7398], ["La", 0.9659, 0.8633, 0.9293], ["O", 0.0122, 0.0199, 0.9663], ["La", 0.1411, 0.4553, 0.6787], ["O", 0.3028, 0.6704, 0.8281], ["O", 0.2088, 0.8645, 0.8049], ["O", 0.8598, 0.5573, 0.7033], ["P", 0.8224, 0.14, 0.6798], ["O", 0.8577, 0.0089, 0.9203], ["O", 0.5428, 0.8572, 0.7573], ["O", 0.7138, 0.1089, 0.8221], ["O", 0.8242, 0.1564, 0.6447], ["O", 0.499, 0.8855, 0.8516], ["O", 0.2754, 0.7218, 0.8799], ["O", 0.5082, 0.3768, 0.6827], ["O", 0.1997, 0.359, 0.9649], ["P", 0.4275, 0.6943, 0.7523], ["O", 0.3101, 0.9804, 0.9202], ["O", 0.397, 0.4118, 0.826], ["O", 0.7019, 0.4991, 0.7664], ["O", 0.3471, 0.2646, 0.7545], ["O", 0.9291, 0.0898, 0.6892], ["O", 0.3329, 0.6688, 0.645], ["O", 0.4733, 0.5002, 0.9648], ["O", 0.7932, 0.1639, 0.7695], ["O", 0.3518, 0.2046, 0.6413], ["La", 0.8119, 0.3818, 0.7469], ["O", 0.0422, 0.4444, 0.9057], ["O", 0.6208, 0.2974, 0.6436], ["La", 0.7863, 0.3637, 0.9232], ["O", 0.8334, 0.6792, 0.9632], ["O", 0.0079, 0.4892, 0.6435], ["La", 0.3718, 0.3721, 0.8758], ["O", 0.7963, 0.7764, 0.7433], ["O", 0.5335, 0.5493, 0.6404], ["O", 0.9918, 0.9935, 0.6403], ["O", 0.3322, 0.5022, 0.9195], ["O", 0.9827, 0.2598, 0.8103], ["O", 0.9386, 0.9711, 0.8434], ["P", 0.6716, 0.6869, 0.653], ["P", 0.7661, 0.6084, 0.885], ["P", 0.0138, 0.6704, 0.712], ["O", 0.4252, 0.1118, 0.6819], ["O", 0.1942, 0.1248, 0.9034], ["O", 0.808, 0.142, 0.9621], ["O", 0.3446, 0.1551, 0.9633], ["O", 0.1846, 0.8692, 0.6447], ["O", 0.3284, 0.0189, 0.7446], ["O", 0.6301, 0.4699, 0.8952], ["O", 0.4606, 0.6418, 0.8674], ["O", 0.1573, 0.3403, 0.7511], ["La", 0.4456, 0.9359, 0.7999], ["O", 0.2913, 0.6672, 0.7687], ["O", 0.8039, 0.6759, 0.6411], ["P", 0.0188, 0.3765, 0.8741], ["O", 0.4788, 0.5943, 0.7672], ["O", 0.5264, 0.2099, 0.9216], ["La", 0.7466, 0.9842, 0.867], ["O", 0.869, 0.2378, 0.878], ["P", 0.8304, 0.2262, 0.8021], ["La", 0.131, 0.0356, 0.6785], ["P", 0.3868, 0.7242, 0.8577], ["La", 0.6139, 0.5507, 0.7257], ["P", 0.2083, 0.2529, 0.7327], ["O", 0.8787, 0.2898, 0.6939], ["O", 0.5607, 0.2566, 0.7334], ["La", 0.0666, 0.7136, 0.8411], ["O", 0.8982, 0.6127, 0.9022], ["O", 0.0102, 0.4796, 0.8519], ["La", 0.6363, 0.557, 0.8073], ["O", 0.3617, 0.1096, 0.8665], ["O", 0.6782, 0.8692, 0.9621], ["O", 0.5076, 0.9869, 0.6405], ["O", 0.413, 0.6638, 0.7187], ["O", 0.6307, 0.0055, 0.9199], ["O", 0.8259, 0.368, 0.7998], ["O", 0.0225, 0.6451, 0.7458], ["P", 0.3353, 0.4939, 0.9518], ["O", 0.6703, 0.82, 0.639], ["P", 0.7416, 0.0051, 0.9401], ["P", 0.4845, 0.2509, 0.6645], ["O", 0.9979, 0.5014, 0.9619], ["La", 0.2213, 0.4399, 0.8021], ["P", 0.8759, 0.8941, 0.8141], ["O", 0.6739, 0.0292, 0.692], ["P", 0.4337, 0.1746, 0.7543], ["O", 0.1264, 0.8783, 0.8834], ["O", 0.9138, 0.7713, 0.8082], ["O", 0.3323, 0.6338, 0.9646], ["O", 0.1432, 0.3513, 0.8653], ["O", 0.1377, 0.6611, 0.6966], ["O", 0.1704, 0.3244, 0.6428], ["La", 0.1732, 0.6746, 0.9262], ["O", 0.6777, 0.7087, 0.6851], ["O", 0.6773, 0.34, 0.966], ["O", 0.7676, 0.7492, 0.8922], ["O", 0.9398, 0.9942, 0.7874], ["La", 0.0713, 0.8772, 0.7642], ["O", 0.0496, 0.8289, 0.7082], ["O", 0.7905, 0.5954, 0.852], ["La", 0.4025, 0.8708, 0.681], ["O", 0.475, 0.0159, 0.9632], ["O", 0.709, 0.8184, 0.8162], ["O", 0.483, 0.1731, 0.7858]]}, "structure_after_r2scan": {"lattice_angstrom": [[9.228, 5.328, 0.0], [-9.228, 5.328, 0.0], [0.0, 0.0, 45.196]], "sites_fractional": [["Si", 0.9999, 0.4984, 0.6081], ["Si", 0.168, 0.8366, 0.6081], ["Si", 0.9966, 0.9974, 0.6044], ["Si", 0.1657, 0.3301, 0.6071], ["Si", 0.3305, 0.6664, 0.6082], ["Si", 0.332, 0.1689, 0.6037], ["Si", 0.5016, 0.5065, 0.6042], ["Si", 0.6649, 0.8341, 0.6028], ["Si", 0.5, 0.9974, 0.6054], ["Si", 0.6569, 0.3274, 0.6077], ["Si", 0.8316, 0.6683, 0.6047], ["Si", 0.8328, 0.1651, 0.6082], ["C", 0.1653, 0.6678, 0.5936], ["C", 0.3344, 0.0022, 0.5923], ["C", 0.1648, 0.1652, 0.5915], ["C", 0.3319, 0.5003, 0.5931], ["C", 0.4967, 0.83, 0.5916], ["C", 0.4996, 0.3369, 0.5921], ["C", 0.6674, 0.6685, 0.5899], ["C", 0.831, 0.0016, 0.5918], ["C", 0.6678, 0.1682, 0.5935], ["C", 0.8283, 0.4967, 0.595], ["C", 0.9996, 0.8312, 0.592], ["C", 0.9982, 0.3308, 0.5933], ["Si", 0.1666, 0.667, 0.5516], ["Si", 0.333, 0.9997, 0.5507], ["Si", 0.1662, 0.1665, 0.5503], ["Si", 0.3326, 0.5003, 0.551], ["Si", 0.4985, 0.832, 0.5504], ["Si", 0.5004, 0.3342, 0.5503], ["Si", 0.6668, 0.667, 0.5493], ["Si", 0.833, 0.0011, 0.5503], ["Si", 0.6677, 0.1676, 0.5512], ["Si", 0.8323, 0.4988, 0.5515], ["Si", 0.0003, 0.8325, 0.5506], ["Si", 0.9995, 0.3325, 0.5514], ["C", 0.1667, 0.5, 0.5368], ["C", 0.3333, 0.8333, 0.5368], ["C", 0.1667, 1.0, 0.5368], ["C", 0.3333, 0.3333, 0.5368], ["C", 0.5, 0.6667, 0.5368], ["C", 0.5, 0.1667, 0.5368], ["C", 0.6667, 0.5, 0.5368], ["C", 0.8333, 0.8333, 0.5368], ["C", 0.6667, 1.0, 0.5368], ["C", 0.8333, 0.3333, 0.5368], ["C", 0.0, 0.6667, 0.5368], ["C", 0.0, 0.1667, 0.5368], ["Si", 0.1667, 0.5, 0.4949], ["Si", 0.3333, 0.8333, 0.4949], ["Si", 0.1667, 1.0, 0.4949], ["Si", 0.3333, 0.3333, 0.4949], ["Si", 0.5, 0.6667, 0.4949], ["Si", 0.5, 0.1667, 0.4949], ["Si", 0.6667, 0.5, 0.4949], ["Si", 0.8333, 0.8333, 0.4949], ["Si", 0.6667, 1.0, 0.4949], ["Si", 0.8333, 0.3333, 0.4949], ["Si", 0.0, 0.6667, 0.4949], ["Si", 0.0, 0.1667, 0.4949], ["C", 0.1667, 0.6667, 0.481], ["C", 0.3333, 0.0, 0.481], ["C", 0.1667, 0.1667, 0.481], ["C", 0.3333, 0.5, 0.481], ["C", 0.5, 0.8333, 0.481], ["C", 0.5, 0.3333, 0.481], ["C", 0.6667, 0.6667, 0.481], ["C", 0.8333, 0.0, 0.481], ["C", 0.6667, 0.1667, 0.481], ["C", 0.8333, 0.5, 0.481], ["C", 0.0, 0.8333, 0.481], ["C", 0.0, 0.3333, 0.481], ["Si", 0.1667, 0.6667, 0.4392], ["Si", 0.3333, 0.0, 0.4392], ["Si", 0.1667, 0.1667, 0.4392], ["Si", 0.3333, 0.5, 0.4392], ["Si", 0.5, 0.8333, 0.4392], ["Si", 0.5, 0.3333, 0.4392], ["Si", 0.6667, 0.6667, 0.4392], ["Si", 0.8333, 0.0, 0.4392], ["Si", 0.6667, 0.1667, 0.4392], ["Si", 0.8333, 0.5, 0.4392], ["Si", 0.0, 0.8333, 0.4392], ["Si", 0.0, 0.3333, 0.4392], ["C", 1.0, 0.5, 0.4254], ["C", 0.1667, 0.8333, 0.4254], ["C", 0.0, 0.0, 0.4254], ["C", 0.1667, 0.3333, 0.4254], ["C", 0.3333, 0.6667, 0.4254], ["C", 0.3333, 0.1667, 0.4254], ["C", 0.5, 0.5, 0.4254], ["C", 0.6667, 0.8333, 0.4254], ["C", 0.5, 1.0, 0.4254], ["C", 0.6667, 0.3333, 0.4254], ["C", 0.8333, 0.6667, 0.4254], ["C", 0.8333, 0.1667, 0.4254], ["Si", 1.0, 0.5, 0.3835], ["Si", 0.1667, 0.8333, 0.3835], ["Si", 0.0, 0.0, 0.3835], ["Si", 0.1667, 0.3333, 0.3835], ["Si", 0.3333, 0.6667, 0.3835], ["Si", 0.3333, 0.1667, 0.3835], ["Si", 0.5, 0.5, 0.3835], ["Si", 0.6667, 0.8333, 0.3835], ["Si", 0.5, 1.0, 0.3835], ["Si", 0.6667, 0.3333, 0.3835], ["Si", 0.8333, 0.6667, 0.3835], ["Si", 0.8333, 0.1667, 0.3835], ["C", 0.1667, 0.6667, 0.3695], ["C", 0.3333, 0.0, 0.3695], ["C", 0.1667, 0.1667, 0.3695], ["C", 0.3333, 0.5, 0.3695], ["C", 0.5, 0.8333, 0.3695], ["C", 0.5, 0.3333, 0.3695], ["C", 0.6667, 0.6667, 0.3695], ["C", 0.8333, 0.0, 0.3695], ["C", 0.6667, 0.1667, 0.3695], ["C", 0.8333, 0.5, 0.3695], ["C", 0.0, 0.8333, 0.3695], ["C", 0.0, 0.3333, 0.3695], ["H", 0.1667, 0.6667, 0.3459], ["H", 0.3333, 0.0, 0.3459], ["H", 0.1667, 0.1667, 0.3459], ["H", 0.3333, 0.5, 0.3459], ["H", 0.5, 0.8333, 0.3459], ["H", 0.5, 0.3333, 0.3459], ["H", 0.6667, 0.6667, 0.3459], ["H", 0.8333, 0.0, 0.3459], ["H", 0.6667, 0.1667, 0.3459], ["H", 0.8333, 0.5, 0.3459], ["H", 0.0, 0.8333, 0.3459], ["H", 0.0, 0.3333, 0.3459], ["Si", 0.9973, 0.5002, 0.9976], ["Si", 0.1614, 0.8304, 0.9995], ["Si", 0.0028, 0.0021, 0.0011], ["Si", 0.1686, 0.3338, 0.002], ["Si", 0.3319, 0.6634, 0.002], ["Si", 0.3338, 0.1653, 0.0009], ["Si", 0.5003, 0.5011, 0.002], ["Si", 0.6698, 0.8424, 0.999], ["Si", 0.4954, 0.0056, 0.0005], ["Si", 0.6728, 0.3383, 0.0005], ["Si", 0.8346, 0.6703, 0.9983], ["Si", 0.8333, 0.1646, 0.0003], ["C", 0.1661, 0.6648, 0.0133], ["C", 0.3296, 0.9986, 0.0145], ["C", 0.1705, 0.1696, 0.0144], ["C", 0.334, 0.5004, 0.0159], ["C", 0.4987, 0.8364, 0.0119], ["C", 0.5013, 0.3343, 0.0136], ["C", 0.6659, 0.6714, 0.0124], ["C", 0.8338, 0.0012, 0.0145], ["C", 0.6668, 0.1662, 0.0138], ["C", 0.8362, 0.5047, 0.014], ["C", 0.9995, 0.834, 0.0145], ["C", 0.9994, 0.333, 0.0126], ["Si", 0.1657, 0.666, 0.0553], ["Si", 0.3321, 0.9994, 0.0559], ["Si", 0.1676, 0.1669, 0.0561], ["Si", 0.3332, 0.4999, 0.0568], ["Si", 0.4999, 0.8342, 0.0554], ["Si", 0.5002, 0.3335, 0.0557], ["Si", 0.6672, 0.6682, 0.0552], ["Si", 0.833, 0.9996, 0.0559], ["Si", 0.6667, 0.1664, 0.0556], ["Si", 0.8346, 0.5015, 0.0553], ["Si", 0.9998, 0.8328, 0.0556], ["Si", 0.9993, 0.3332, 0.0553], ["C", 0.1667, 0.5, 0.0695], ["C", 0.3333, 0.8333, 0.0695], ["C", 0.1667, 1.0, 0.0695], ["C", 0.3333, 0.3333, 0.0695], ["C", 0.5, 0.6667, 0.0695], ["C", 0.5, 0.1667, 0.0695], ["C", 0.6667, 0.5, 0.0695], ["C", 0.8333, 0.8333, 0.0695], ["C", 0.6667, 1.0, 0.0695], ["C", 0.8333, 0.3333, 0.0695], ["C", 0.0, 0.6667, 0.0695], ["C", 0.0, 0.1667, 0.0695], ["Si", 0.1667, 0.5, 0.1114], ["Si", 0.3333, 0.8333, 0.1114], ["Si", 0.1667, 1.0, 0.1114], ["Si", 0.3333, 0.3333, 0.1114], ["Si", 0.5, 0.6667, 0.1114], ["Si", 0.5, 0.1667, 0.1114], ["Si", 0.6667, 0.5, 0.1114], ["Si", 0.8333, 0.8333, 0.1114], ["Si", 0.6667, 1.0, 0.1114], ["Si", 0.8333, 0.3333, 0.1114], ["Si", 0.0, 0.6667, 0.1114], ["Si", 0.0, 0.1667, 0.1114], ["C", 0.1667, 0.6667, 0.1254], ["C", 0.3333, 0.0, 0.1254], ["C", 0.1667, 0.1667, 0.1254], ["C", 0.3333, 0.5, 0.1254], ["C", 0.5, 0.8333, 0.1254], ["C", 0.5, 0.3333, 0.1254], ["C", 0.6667, 0.6667, 0.1254], ["C", 0.8333, 0.0, 0.1254], ["C", 0.6667, 0.1667, 0.1254], ["C", 0.8333, 0.5, 0.1254], ["C", 0.0, 0.8333, 0.1254], ["C", 0.0, 0.3333, 0.1254], ["Si", 0.1667, 0.6667, 0.1671], ["Si", 0.3333, 0.0, 0.1671], ["Si", 0.1667, 0.1667, 0.1671], ["Si", 0.3333, 0.5, 0.1671], ["Si", 0.5, 0.8333, 0.1671], ["Si", 0.5, 0.3333, 0.1671], ["Si", 0.6667, 0.6667, 0.1671], ["Si", 0.8333, 0.0, 0.1671], ["Si", 0.6667, 0.1667, 0.1671], ["Si", 0.8333, 0.5, 0.1671], ["Si", 0.0, 0.8333, 0.1671], ["Si", 0.0, 0.3333, 0.1671], ["C", 1.0, 0.5, 0.1809], ["C", 0.1667, 0.8333, 0.1809], ["C", 0.0, 0.0, 0.1809], ["C", 0.1667, 0.3333, 0.1809], ["C", 0.3333, 0.6667, 0.1809], ["C", 0.3333, 0.1667, 0.1809], ["C", 0.5, 0.5, 0.1809], ["C", 0.6667, 0.8333, 0.1809], ["C", 0.5, 1.0, 0.1809], ["C", 0.6667, 0.3333, 0.1809], ["C", 0.8333, 0.6667, 0.1809], ["C", 0.8333, 0.1667, 0.1809], ["Si", 1.0, 0.5, 0.2228], ["Si", 0.1667, 0.8333, 0.2228], ["Si", 0.0, 0.0, 0.2228], ["Si", 0.1667, 0.3333, 0.2228], ["Si", 0.3333, 0.6667, 0.2228], ["Si", 0.3333, 0.1667, 0.2228], ["Si", 0.5, 0.5, 0.2228], ["Si", 0.6667, 0.8333, 0.2228], ["Si", 0.5, 1.0, 0.2228], ["Si", 0.6667, 0.3333, 0.2228], ["Si", 0.8333, 0.6667, 0.2228], ["Si", 0.8333, 0.1667, 0.2228], ["C", 0.1667, 0.6667, 0.2368], ["C", 0.3333, 0.0, 0.2368], ["C", 0.1667, 0.1667, 0.2368], ["C", 0.3333, 0.5, 0.2368], ["C", 0.5, 0.8333, 0.2368], ["C", 0.5, 0.3333, 0.2368], ["C", 0.6667, 0.6667, 0.2368], ["C", 0.8333, 0.0, 0.2368], ["C", 0.6667, 0.1667, 0.2368], ["C", 0.8333, 0.5, 0.2368], ["C", 0.0, 0.8333, 0.2368], ["C", 0.0, 0.3333, 0.2368], ["H", 0.1667, 0.6667, 0.2605], ["H", 0.3333, 0.0, 0.2605], ["H", 0.1667, 0.1667, 0.2605], ["H", 0.3333, 0.5, 0.2605], ["H", 0.5, 0.8333, 0.2605], ["H", 0.5, 0.3333, 0.2605], ["H", 0.6667, 0.6667, 0.2605], ["H", 0.8333, 0.0, 0.2605], ["H", 0.6667, 0.1667, 0.2605], ["H", 0.8333, 0.5, 0.2605], ["H", 0.0, 0.8333, 0.2605], ["H", 0.0, 0.3333, 0.2605], ["O", 0.113, 0.0857, 0.7314], ["O", 0.1553, 0.8203, 0.9639], ["P", 0.4234, 0.1021, 0.9428], ["P", 0.2578, 0.0305, 0.89], ["La", 0.7928, 0.9473, 0.738], ["La", 0.9732, 0.8633, 0.9303], ["O", 0.0117, 0.0188, 0.9664], ["La", 0.1396, 0.4612, 0.676], ["O", 0.3366, 0.6841, 0.8306], ["O", 0.2279, 0.8576, 0.8047], ["O", 0.8494, 0.5425, 0.7026], ["P", 0.828, 0.1305, 0.6801], ["O", 0.8559, 0.0006, 0.9203], ["O", 0.5356, 0.8342, 0.7579], ["O", 0.733, 0.1016, 0.8203], ["O", 0.8277, 0.1519, 0.6455], ["O", 0.5256, 0.8955, 0.8552], ["O", 0.2951, 0.7274, 0.8819], ["O", 0.4691, 0.3521, 0.6844], ["O", 0.2002, 0.357, 0.9652], ["P", 0.4175, 0.6705, 0.7533], ["O", 0.3151, 0.98, 0.9208], ["O", 0.4197, 0.4207, 0.8281], ["O", 0.6887, 0.4654, 0.7658], ["O", 0.363, 0.2664, 0.7504], ["O", 0.9297, 0.074, 0.6897], ["O", 0.3305, 0.6665, 0.6445], ["O", 0.4741, 0.4985, 0.9649], ["O", 0.8056, 0.1466, 0.7672], ["O", 0.3397, 0.1928, 0.6406], ["La", 0.819, 0.3679, 0.7456], ["O", 0.0494, 0.4432, 0.9029], ["O", 0.6102, 0.2995, 0.6449], ["La", 0.7849, 0.3486, 0.9228], ["O", 0.8341, 0.6813, 0.9632], ["O", 0.0016, 0.489, 0.6433], ["La", 0.3945, 0.3709, 0.8779], ["O", 0.7737, 0.746, 0.7476], ["O", 0.5343, 0.5437, 0.641], ["O", 0.9873, 0.9907, 0.6394], ["O", 0.333, 0.494, 0.9195], ["O", 0.002, 0.242, 0.8066], ["O", 0.9702, 0.9786, 0.8402], ["P", 0.6702, 0.6836, 0.6532], ["P", 0.7878, 0.6075, 0.884], ["P", 0.0021, 0.66, 0.7111], ["O", 0.4147, 0.0982, 0.6807], ["O", 0.2008, 0.1233, 0.9029], ["O", 0.8292, 0.1516, 0.9628], ["O", 0.3407, 0.1531, 0.9637], ["O", 0.1778, 0.859, 0.6437], ["O", 0.3266, 0.0042, 0.7395], ["O", 0.6509, 0.472, 0.8949], ["O", 0.4857, 0.6514, 0.8711], ["O", 0.1748, 0.3485, 0.7436], ["La", 0.4678, 0.9232, 0.8026], ["O", 0.2846, 0.6451, 0.771], ["O", 0.8053, 0.6773, 0.6416], ["P", 0.0379, 0.3749, 0.8721], ["O", 0.47, 0.5713, 0.7681], ["O", 0.5205, 0.2189, 0.9223], ["La", 0.7748, 0.9816, 0.8659], ["O", 0.8905, 0.2349, 0.8739], ["P", 0.8495, 0.2127, 0.7994], ["La", 0.124, 0.004, 0.6745], ["P", 0.4131, 0.734, 0.8614], ["La", 0.6087, 0.5318, 0.7249], ["P", 0.2115, 0.2338, 0.7419], ["O", 0.887, 0.2796, 0.6951], ["O", 0.5681, 0.2343, 0.7295], ["La", 0.0847, 0.7148, 0.8423], ["O", 0.9171, 0.6113, 0.902], ["O", 0.0427, 0.4775, 0.8475], ["La", 0.6519, 0.5638, 0.8048], ["O", 0.3708, 0.1053, 0.8669], ["O", 0.6753, 0.8799, 0.962], ["O", 0.5091, 0.9879, 0.6403], ["O", 0.3997, 0.6402, 0.7199], ["O", 0.6573, 0.047, 0.9209], ["O", 0.8511, 0.3571, 0.7971], ["O", 0.0176, 0.6268, 0.7444], ["P", 0.3357, 0.4907, 0.9519], ["O", 0.6659, 0.8156, 0.6397], ["P", 0.7525, 0.0173, 0.9407], ["P", 0.4677, 0.2394, 0.6641], ["O", 0.9989, 0.4971, 0.9618], ["La", 0.233, 0.446, 0.8097], ["P", 0.9013, 0.8968, 0.8118], ["O", 0.6773, 0.0212, 0.6922], ["P", 0.4469, 0.1477, 0.7504], ["O", 0.1347, 0.8758, 0.8837], ["O", 0.9301, 0.7663, 0.8077], ["O", 0.3322, 0.6312, 0.9642], ["O", 0.1659, 0.3516, 0.8649], ["O", 0.1315, 0.6676, 0.6948], ["O", 0.1696, 0.3248, 0.6427], ["La", 0.1688, 0.6688, 0.9266], ["O", 0.6737, 0.7013, 0.6857], ["O", 0.6828, 0.3366, 0.9657], ["O", 0.7913, 0.7505, 0.8899], ["O", 0.9669, 0.9868, 0.7835], ["La", 0.0882, 0.8565, 0.765], ["O", 0.0231, 0.8141, 0.7104], ["O", 0.8102, 0.5888, 0.8511], ["La", 0.41, 0.8657, 0.6792], ["O", 0.4793, 0.0217, 0.9633], ["O", 0.7352, 0.829, 0.8145], ["O", 0.4826, 0.1488, 0.7824]]}, "definitions": "The barrier for holes is the channel's valence edge less the insulator's, and that for electrons is the insulator's conduction edge less the channel's. By our own rule, the glass's valence edge passes over one filled level for every 20 anions, which in oxides usually puts it 0.2 to 0.7 eV under the highest, and with nitrogen can put it further. Its conduction edge passes over up to as many empty levels that are spread over fewer than ten atoms.", "run_times": ["r²SCAN and HSE06 on the channel's crystal (8 atoms): 8 s on 16 vCPUs (Intel Xeon).", "melt, quench and vibrations of the glass with PET-MAD, 6 runs (102 atoms): 2,076 to 2,611 s each on 4 vCPUs (AMD EPYC).", "r²SCAN relaxation of the glass in the DFT code, 6 runs (102 atoms): 250 to 768 s each on 16 vCPUs (AMD EPYC, Intel Xeon).", "levels of the glass in the DFT code, once with HSE06 and twice with dielectric-dependent PBE0, 6 runs (102 atoms): 249 to 305 s each on 16 vCPUs (AMD EPYC).", "melt and quench of the insulator on the channel with PET-MAD, 10 runs (276 atoms): 1,355 to 2,078 s each on 16 vCPUs (AMD EPYC).", "r²SCAN relaxation of the stack in the DFT code, 10 runs (372 atoms): 256 to 1,063 s each on 16 vCPUs (AMD EPYC, Intel Xeon)."]}